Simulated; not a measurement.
{"material": "amorphous SiO₂/largely crystalline HfO₂ with an oxide layer of 50% Ac and 50% Sn", "family": "dipole layers between amorphous silica and largely crystalline hafnia", "design": {"dopant": "Ac", "codopant": "Sn", "share": 50}, "added_cations_1e14_per_cm2": {"Ac": 3.63, "Sn": 3.63}, "method": "Learned potentials made this structure. NEP89 quenched the two films, and PET-MAD relaxed them, and then, with every mass set to 25 u, melted the middle of the stack at 5000 K, held it at 3200 K for 4.5 ps, cooled it to 1400 K in 9 ps and then to 100 K, and relaxed it. r²SCAN at 500 eV (PAW, Γ point, dipole correction) then relaxed it for up to 12 steps, towards 0.12 eV/Å. Atoms tagged 0 stayed where the potentials put them, and those tagged 2 moved as one body. The undoped stacks' and crystalline oxides' values were calculated beforehand in the DFT code, with the same PAW files. A threshold shift is the vacuum step of a blank, which is the same stack with a layer of HfO₂, less this stack's.", "check_against_measurements": "This method missed its check: for six elements, differences between mean shifts were 0.32 V off, where 0.25 was allowed and predicting no change gives 0.44. That supports a large change's direction, and not its size. The other quantities are unchecked. No measured shift was compared for Ac. No measured shift was compared for Sn.", "limits": "There is no silicon channel, gate metal or fixed charge, and the layer was put at the interface by hand. The potentials have no explicit long-range electrostatics. PET-MAD's energies favour large dipoles more than r²SCAN's do, so it probably exaggerates differences between layers. The slab's free faces can set its gap. The melt's height is fixed by an assumed volume for each oxide, which the added thickness mostly repeats.", "note": "This is one small glass. Its step scatters from glass to glass by 0.6 to 1.2 V, depending on the layer, so only the mean of many is a prediction. A state's shares are as the DFT code divides it among the atoms, and another division would give other shares.", "zero_of_the_shifts": "The blank only adds HfO₂ to HfO₂, which should shift nothing, yet its vacuum step lies 0.26 ± 0.05 V from that of the stack with no layer, for an unknown cause. So the zero of these shifts is unsure by about that much, and those from the blank were mostly more negative than the measured ones.", "threshold_shift_of_all_cells_V": {"mean": -0.503, "standard_error": 0.077, "cells": 111, "mean_from_the_stack_with_no_layer": -0.244}, "r2SCAN": {"vacuum_step_hafnia_less_silica_eV": -1.511, "slab_gap_eV": 1.427, "highest_filled_state_shares": {"Si": 0.01, "O": 0.95, "Hf": 0.02, "Sn": 0.01, "Ac": 0.01}, "lowest_empty_state_shares": {"Si": 0.03, "O": 0.52, "Hf": 0.0, "Sn": 0.44, "Ac": 0.01}, "threshold_shift_V": 0.27, "largest_force_left_eV_per_angstrom": 0.482, "dopants": {"Ac": {"effective_coordination_number": 6.16, "oxygen_bond_angstrom": 2.581, "share_of_its_oxygens_on_Si": 0.72, "share_of_its_oxygens_on_Hf": 0.17}, "Sn": {"effective_coordination_number": 5.09, "oxygen_bond_angstrom": 2.042, "share_of_its_oxygens_on_Si": 0.44, "share_of_its_oxygens_on_Hf": 0.44}}, "Si_O_Si_bridges": 39, "oxygens_on_one_Si": 18, "O_O_bonds": 0}, "structure_from_the_learned_potentials": {"cell_angstrom": [10.5, 10.5, 30.0], "elements": "Si Si O O O O Si Si O Si Si Si O O Si O O O O O Si Si Si O Si Si O O Si Si O Si O O O O O Si Si O O O O O O O O O O O Si O Si O O O Si O O O Si O O O O O O O O Si Si O O O O O Hf Hf Hf O O O Hf O O O O O Hf O Hf O Hf O O O O Hf O O Hf O Hf Hf Hf O O Hf Hf O Hf O O O O O Hf O O O O O Hf Hf Hf O Hf O Hf O O O O O O Hf O O O O O Hf O Hf O O O Sn O O O O Ac O Sn O Sn Sn O O O Ac O Ac O Ac", "tags": "1110111010001000001010101001111100010000111001100100101001011110011001011121111112121222212121211222122211121122221211122121211222111122222211211111111111111111111111", "positions_angstrom": [[2.074, 2.41, 12.608], [8.189, 1.032, 9.446], [1.854, 5.661, 9.762], [2.651, 1.291, 7.449], [4.081, 1.53, 15.303], [8.779, 1.1, 18.244], [4.847, 1.682, 13.79], [8.625, 1.405, 6.34], [0.27, 5.712, 13.034], [2.862, 2.906, 7.38], [1.826, 6.92, 8.732], [10.411, 3.842, 6.29], [5.556, 0.256, 13.576], [6.499, 3.457, 7.613], [7.624, 4.631, 7.657], [4.256, 3.054, 6.458], [7.015, 5.874, 6.833], [8.949, 10.359, 5.917], [5.975, 6.841, 11.023], [7.37, 8.236, 5.791], [0.257, 0.297, 11.284], [3.783, 0.12, 7.486], [2.779, 4.409, 10.213], [3.461, 9.398, 6.455], [7.311, 7.503, 11.67], [7.291, 8.768, 8.998], [8.755, 1.414, 7.983], [10.295, 9.536, 17.37], [10.111, 0.636, 17.426], [7.773, 3.928, 10.52], [0.095, 1.393, 16.099], [5.392, 5.458, 11.661], [2.096, 7.242, 5.586], [6.136, 8.044, 8.107], [7.091, 1.838, 5.853], [8.852, 4.453, 14.074], [9.135, 4.276, 7.202], [0.604, 6.722, 6.074], [6.324, 7.329, 6.644], [3.176, 3.6, 8.838], [9.449, 0.652, 10.367], [0.763, 1.522, 12.23], [7.558, 2.376, 10.1], [7.843, 4.937, 9.221], [9.776, 2.42, 5.708], [7.92, 8.182, 10.35], [1.641, 8.293, 9.509], [1.421, 3.504, 6.873], [3.222, 7.095, 7.909], [6.534, 4.313, 11.477], [3.409, 7.758, 6.431], [8.639, 8.682, 8.038], [9.311, 5.159, 12.67], [4.869, 7.239, 5.922], [3.348, 8.893, 11.444], [10.0, 7.893, 5.808], [8.78, 8.806, 6.39], [1.573, 0.112, 10.346], [7.026, 10.352, 9.245], [5.18, 5.86, 13.189], [3.539, 6.17, 15.85], [9.133, 4.157, 11.388], [9.064, 8.79, 14.696], [5.224, 0.85, 7.262], [3.758, 9.966, 8.948], [1.754, 2.758, 14.192], [4.135, 5.024, 10.791], [0.204, 5.249, 5.453], [0.657, 6.54, 7.691], [2.672, 9.437, 10.107], [5.748, 2.313, 6.741], [10.247, 9.582, 12.216], [5.777, 2.949, 13.975], [6.174, 2.528, 20.793], [7.802, 2.503, 24.542], [6.229, 0.775, 18.953], [7.585, 5.987, 18.821], [4.889, 4.214, 20.41], [4.868, 7.582, 20.429], [2.242, 9.961, 14.215], [3.601, 2.575, 20.832], [2.552, 6.008, 24.535], [9.982, 7.8, 20.371], [10.244, 2.506, 24.484], [0.694, 0.931, 18.735], [7.804, 6.002, 24.537], [2.546, 9.507, 24.539], [10.198, 7.759, 22.528], [8.949, 7.755, 24.114], [0.811, 7.669, 18.867], [6.362, 9.503, 23.014], [1.155, 4.279, 19.009], [8.95, 0.752, 24.116], [0.851, 6.069, 20.894], [7.475, 4.25, 22.725], [3.598, 1.798, 12.689], [8.693, 9.68, 20.392], [3.696, 0.754, 24.115], [4.948, 0.753, 22.53], [7.477, 0.751, 22.728], [2.269, 2.442, 19.257], [4.949, 7.752, 22.528], [3.696, 7.756, 24.112], [3.698, 4.255, 24.116], [9.913, 0.808, 20.448], [5.734, 9.49, 20.825], [8.717, 7.802, 18.739], [1.112, 6.008, 23.008], [7.227, 9.44, 18.901], [6.119, 5.986, 20.947], [6.362, 6.002, 23.013], [7.476, 7.754, 22.726], [4.948, 4.253, 22.531], [10.2, 0.754, 22.529], [0.784, 9.557, 20.785], [10.245, 6.007, 24.482], [2.117, 6.171, 19.142], [2.359, 6.254, 14.74], [0.86, 2.447, 20.862], [2.226, 7.758, 22.72], [2.227, 0.757, 22.723], [3.179, 0.496, 19.438], [6.361, 2.5, 23.015], [7.366, 2.635, 18.812], [1.11, 9.508, 23.009], [8.821, 2.502, 20.485], [4.861, 0.893, 20.448], [10.24, 9.508, 24.484], [1.113, 2.506, 23.011], [2.551, 2.507, 24.54], [4.684, 7.243, 15.561], [7.483, 9.354, 16.999], [8.891, 5.976, 20.45], [6.309, 4.419, 18.984], [4.987, 9.503, 24.482], [8.949, 4.251, 24.112], [4.993, 2.503, 24.488], [4.995, 6.007, 24.488], [7.798, 9.503, 24.547], [2.227, 4.256, 22.725], [3.251, 8.147, 19.389], [10.022, 4.246, 20.301], [10.199, 4.252, 22.526], [1.886, 9.495, 18.667], [10.39, 6.835, 15.965], [6.925, 8.589, 12.792], [2.769, 6.112, 17.294], [4.397, 2.938, 16.772], [6.175, 7.663, 18.939], [8.814, 4.192, 18.574], [8.309, 6.438, 12.371], [3.927, 3.572, 18.659], [6.598, 4.96, 14.907], [2.456, 2.352, 17.09], [8.932, 8.032, 16.584], [2.11, 3.542, 11.411], [8.141, 10.23, 13.504], [2.08, 0.942, 15.54], [7.739, 6.277, 16.828], [2.441, 9.987, 16.92], [6.372, 2.805, 16.982], [0.54, 4.662, 15.369], [4.274, 4.667, 15.81], [4.479, 8.665, 13.526], [3.644, 5.83, 20.393], [0.723, 8.095, 13.85]]}, "structure_after_r2SCAN": {"cell_angstrom": [10.5, 10.5, 30.0], "elements": "Si Si O O O O Si Si O Si Si Si O O Si O O O O O Si Si Si O Si Si O O Si Si O Si O O O O O Si Si O O O O O O O O O O O Si O Si O O O Si O O O Si O O O O O O O O Si Si O O O O O Hf Hf Hf O O O Hf O O O O O Hf O Hf O Hf O O O O Hf O O Hf O Hf Hf Hf O O Hf Hf O Hf O O O O O Hf O O O O O Hf Hf Hf O Hf O Hf O O O O O O Hf O O O O O Hf O Hf O O O Sn O O O O Ac O Sn O Sn Sn O O O Ac O Ac O Ac", "tags": "1110111010001000001010101001111100010000111001100100101001011110011001011121111112121222212121211222122211121122221211122121211222111122222211211111111111111111111111", "positions_angstrom": [[2.207, 2.43, 12.518], [8.14, 1.071, 9.411], [1.837, 5.681, 9.779], [2.651, 1.291, 7.449], [4.158, 1.391, 15.116], [8.569, 1.384, 17.874], [4.934, 1.724, 13.659], [8.625, 1.405, 6.34], [0.309, 5.652, 12.959], [2.862, 2.906, 7.38], [1.826, 6.92, 8.732], [10.411, 3.842, 6.29], [5.987, 0.404, 13.42], [6.499, 3.457, 7.613], [7.624, 4.631, 7.657], [4.256, 3.054, 6.458], [7.015, 5.874, 6.833], [8.949, 10.359, 5.917], [6.131, 6.801, 10.828], [7.37, 8.236, 5.791], [0.143, 0.506, 11.315], [3.783, 0.12, 7.486], [2.838, 4.473, 10.162], [3.461, 9.398, 6.455], [7.37, 7.479, 11.583], [7.291, 8.768, 8.998], [8.755, 1.414, 7.983], [10.088, 9.752, 17.18], [9.912, 0.86, 17.138], [7.737, 3.937, 10.515], [-0.039, 1.517, 15.779], [5.41, 5.54, 11.559], [2.096, 7.242, 5.586], [6.136, 8.044, 8.107], [7.091, 1.838, 5.853], [8.864, 4.473, 14.077], [9.135, 4.276, 7.202], [0.604, 6.722, 6.074], [6.324, 7.329, 6.644], [3.176, 3.6, 8.838], [9.487, 0.805, 10.246], [0.776, 1.728, 12.142], [7.483, 2.381, 10.106], [7.843, 4.937, 9.221], [9.776, 2.42, 5.708], [8.02, 8.265, 10.357], [1.623, 8.31, 9.475], [1.421, 3.504, 6.873], [3.222, 7.095, 7.909], [6.517, 4.347, 11.487], [3.409, 7.758, 6.431], [8.639, 8.682, 8.038], [9.32, 5.134, 12.671], [4.869, 7.239, 5.922], [3.422, 8.794, 11.393], [10.0, 7.893, 5.808], [8.78, 8.806, 6.39], [1.485, -0.069, 10.611], [7.026, 10.352, 9.245], [5.151, 6.075, 13.038], [3.479, 6.253, 15.668], [9.094, 4.151, 11.389], [8.891, 9.079, 14.587], [5.224, 0.85, 7.262], [3.758, 9.966, 8.948], [1.918, 2.792, 14.084], [4.198, 5.158, 10.62], [0.204, 5.249, 5.453], [0.657, 6.54, 7.691], [2.678, 9.396, 10.118], [5.748, 2.313, 6.741], [9.713, 10.103, 12.391], [5.711, 3.065, 13.797], [5.953, 2.745, 20.504], [7.564, 2.731, 24.243], [5.98, 1.015, 18.628], [7.341, 6.205, 18.664], [4.669, 4.403, 20.116], [4.626, 7.795, 20.131], [2.072, 10.011, 13.971], [3.341, 2.808, 20.578], [2.314, 6.236, 24.236], [9.762, 8.018, 20.105], [10.005, 2.734, 24.186], [0.482, 1.173, 18.436], [7.566, 6.23, 24.238], [2.307, 9.735, 24.24], [9.959, 7.987, 22.229], [8.71, 7.983, 23.815], [0.55, 7.848, 18.557], [6.123, 9.731, 22.715], [0.958, 4.46, 18.672], [8.711, 0.98, 23.818], [0.645, 6.27, 20.583], [7.236, 4.478, 22.426], [3.687, 1.651, 12.552], [8.436, 9.956, 20.09], [3.457, 0.982, 23.816], [4.709, 0.981, 22.231], [7.238, 0.979, 22.43], [2.063, 2.623, 18.967], [4.71, 7.98, 22.229], [3.457, 7.984, 23.813], [3.46, 4.483, 23.817], [9.686, 1.036, 20.168], [5.482, 9.72, 20.501], [8.464, 8.043, 18.542], [0.874, 6.236, 22.71], [6.958, 9.67, 18.617], [5.907, 6.216, 20.626], [6.124, 6.23, 22.714], [7.237, 7.982, 22.428], [4.709, 4.481, 22.232], [9.961, 0.982, 22.23], [0.547, 9.767, 20.474], [10.006, 6.235, 24.183], [1.879, 6.378, 18.858], [2.452, 6.729, 14.472], [0.627, 2.677, 20.561], [1.987, 7.986, 22.421], [1.988, 0.985, 22.424], [2.921, 0.677, 19.205], [6.122, 2.728, 22.716], [7.157, 2.855, 18.542], [0.871, 9.736, 22.71], [8.588, 2.704, 20.2], [4.62, 1.129, 20.149], [10.001, 9.736, 24.185], [0.874, 2.734, 22.712], [2.312, 2.735, 24.241], [4.792, 7.174, 15.618], [7.28, 9.528, 16.721], [8.683, 6.194, 20.223], [6.085, 4.633, 18.679], [4.748, 9.731, 24.183], [8.71, 4.48, 23.813], [4.754, 2.731, 24.189], [4.756, 6.235, 24.189], [7.559, 9.731, 24.248], [1.988, 4.484, 22.426], [2.985, 8.302, 19.093], [9.823, 4.445, 20.015], [9.96, 4.48, 22.227], [1.636, 9.683, 18.422], [10.237, 7.069, 15.651], [6.826, 8.575, 12.662], [2.509, 6.122, 16.981], [4.286, 2.984, 16.469], [5.925, 7.887, 18.649], [8.597, 4.425, 18.353], [8.395, 6.515, 12.392], [3.858, 3.522, 18.373], [6.546, 5.068, 14.87], [2.326, 2.46, 16.769], [8.789, 8.197, 16.458], [2.303, 3.602, 11.407], [7.86, 10.113, 13.346], [1.972, 0.991, 15.306], [7.628, 6.491, 16.665], [2.312, 10.086, 16.691], [6.262, 3.053, 16.653], [0.632, 4.746, 15.302], [3.982, 4.678, 15.464], [4.313, 8.58, 13.598], [3.441, 6.006, 20.033], [0.556, 8.116, 13.613]]}, "run_times": ["melt and quench of 2 cells with the learned potential PET-MAD, 64 runs (166 atoms): 2,729 to 7,114 s each on 4 vCPUs (AMD EPYC, Intel Xeon).", "r²SCAN relaxation, 127 runs (166 atoms): 375 to 3,554 s each on 16 vCPUs (AMD EPYC, Intel Xeon).", "HSE06 single point, 3 runs (166 atoms): 745 to 1,917 s each on 16 vCPUs (AMD EPYC, Intel Xeon)."]}